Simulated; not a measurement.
{"formula": "AgGaO2", "space_group": "R-3m", "property": "relaxed structure and ground state", "method": {"name": "PBEsol", "program": "dft", "in_general": "The crystal is relaxed with density functional theory in a plane-wave PAW code, using PBEsol, a GGA functional, with spin. DFT starts from a learned potential's guess (PET-MAD or PET-OMat) where that lies near the starting structure, and from the starting structure too where the guess goes far. A few collinear magnetic orders are tried wherever a moment survives, and the relaxation keeps the starting symmetry unless such an order lowers it. All this is at 0 K, for perfectly ordered crystals, without zero-point energy, spin–orbit coupling, a Hubbard U or long-range dispersion forces."}, "structure": {"cell": {"a": 2.985, "c": 18.521}, "sites": [["Ag", "3a", 0, 0, 0], ["Ga", "3b", 0, 0, 0.5], ["O", "6c", 0, 0, 0.1123]], "relaxed_in": "PBEsol", "starting_structure": "a calculated one from the Open Quantum Materials Database", "before_relaxation": {"space_group": "R-3m", "cell": {"a": 2.991, "c": 18.741}, "sites": [["Ag", "3a", 0, 0, 0], ["Ga", "3b", 0, 0, 0.5], ["O", "6c", 0, 0, 0.1125]]}}, "values": {"volume_Å3_per_atom": 11.91, "density_g_per_cm3": 7.3, "formation_energy_eV_per_atom": -1.296, "band_gap_eV": 0.64, "least_direct_gap_eV": 1.84, "magnetic_order": "none"}, "notes_on_the_results": {"notes": ["Relaxed AgGaO₂: space group R-3m, 4 atoms in the primitive cell, 11.91 Å³ per atom, 7.30 g/cm³", "Neighbours: Ag has 2 O at 2.08 Å (180° apart) and 6 Ag at 2.99 Å. Ga has 6 O at 2.00 Å [GaO₆ octahedron, angles 83 to 97°]. O has 3 Ga at 2.00 Å and 1 Ag at 2.08 Å. The shortest Ga–Ga distance is 2.99 Å and Ag–Ga 3.54 Å.", "Formation energy: −1.296 eV per atom, from fcc Ag (space group Fm-3m), α-Ga (space group Cmce) and O₂ molecules.", "Magnetism: no moments. No lower state came from starting with parallel or opposed spins.", "Band gap (PBEsol): 0.64 eV, indirect, from the zone-boundary point k = (0, 0.5, 1) to Γ. The least direct gap is 1.84 eV, at Γ. Here k is in the reciprocal axes of the conventional cell."]}, "run_times": {"this_calculation": ["PBEsol single point, 5 runs: from 3 s (4 atoms, 392 k-points, light settings) to 9 s (8 atoms, 196 k-points, spin-polarised, light settings) on 4 vCPUs, summing to 28 s.", "PBEsol relaxation (4 atoms, 400 k-points, 6 steps): 7 s on 4 vCPUs (Intel Xeon).", "PBEsol single point with band energies, 2 runs (4 atoms, 512 k-points): 5 s (bands at 9 k-points) and 8 s (bands at 267 k-points) on 4 vCPUs (Intel Xeon).", "Together these used 3.2 vCPU-minutes."]}}